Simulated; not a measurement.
{"formula": "MnPt", "space_group": "P4/mmm", "property": "relaxed structure and ground state", "method": {"name": "SCAN", "program": "VASP 6.6.1", "in_general": "The crystal is relaxed with density functional theory in VASP, a plane-wave PAW code, using SCAN, a meta-GGA functional, with spin. DFT starts from a learned potential's guess (PET-MAD or PET-OMat) where that lies near the starting structure, and from the starting structure too where the guess goes far. A few collinear magnetic orders are tried wherever a moment survives, and the relaxation keeps the starting symmetry unless such an order lowers it. All this is at 0 K, for perfectly ordered crystals, without zero-point energy, spin–orbit coupling, a Hubbard U or long-range dispersion forces. VASP gives the energies, forces and stresses, and our own optimiser moves the atoms and the cell, with the stress corrected for the finite cutoff."}, "values": {"volume_Å3_per_atom": 14.29, "density_g_per_cm3": 14.53, "formation_energy_eV_per_atom": -0.805, "band_gap_eV": 0.0, "magnetic_order": "antiferromagnetic", "net_spin_moment_μB_per_formula_unit": 0.0, "largest_atomic_spin_moment_μB": 3.98}, "structure": {"cell": {"a": 2.793, "c": 3.663}, "sites": [["Mn", "1a", 0, 0, 0], ["Pt", "1d", 0.5, 0.5, 0.5]], "relaxed_in": "SCAN", "starting_structure": "a measured one from the Crystallography Open Database", "before_relaxation": {"space_group": "P4/mmm", "cell": {"a": 2.83, "c": 3.66}, "sites": [["Mn", "1a", 0, 0, 0], ["Pt", "1d", 0.5, 0.5, 0.5]]}}, "measured": ["Measured at an unlisted temperature: a = 2.830 Å and c = 3.660 Å (Philosophical Magazine, Serie 8 10, 291, 1964; COD 1523307). The relaxed volume is 2.5% smaller."], "notes_on_the_results": {"notes": ["Relaxed MnPt: space group P4/mmm, 2 atoms in the primitive cell, 14.29 Å³ per atom, 14.53 g/cm³", "Neighbours: Mn has 8 Pt at 2.69 Å and 4 Mn at 2.79 Å [cuboctahedron]. Pt has 8 Mn at 2.69 Å and 4 Pt at 2.79 Å [cuboctahedron].", "Formation energy: −0.805 eV per atom, from antiferromagnetic δ-Mn (space group Im-3m, not its usual form) and fcc Pt (space group Fm-3m, ferromagnetic in SCAN, unlike the real metal).", "Magnetism: antiferromagnetic, with no net moment. Spins are opposed in all of the Mn–Mn pairs at 2.79 Å and in none at 3.66 Å. The spins form alternating (110) layers, 2.0 Å apart. The moments within atomic spheres, whose radii are about 0.4 of each atom's shortest bond and so grow with it, are Mn ±3.98 μB.", "This is the lowest state found from 14 collinear starts. On one structure close to the final one, rougher runs with fewer k-points give the states these energies in meV per Mn, by the share of Mn–Mn pairs that are opposed: this order (all at 2.79 Å and none at 3.66 Å), −317; all at 2.79 Å and all at 3.66 Å, −217; none at 2.79 Å and all at 3.66 Å, −63; half at 2.79 Å and all at 3.66 Å, −12.9; parallel, 0. With each relaxed and with the full k-points, this state lies 238 meV per Mn below parallel spins.", "Band gap (SCAN): none, so it is a metal. Its electrons could fill whole bands, but these overlap the next by at least 1.85 eV. The density of states at the Fermi level, averaged over about 0.1 eV, is 0.11 per eV per atom."]}, "run_times": {"this_calculation": ["VASP, SCAN single point, 21 runs (spin-polarised, light settings): from 56 s (2 atoms, 150 k-points) to 17 min (8 atoms, 400 k-points) on 4 vCPUs, summing to 78 min.", "VASP, SCAN single point (8 atoms, 384 k-points, spin-polarised, light settings): 6.2 min on 16 vCPUs (AMD EPYC).", "The learned potential PET-OMat, finite-difference Hessian to precondition DFT's relaxation, 5 runs: from 8 s to 9 s (both of those: 4 atoms) on 4 vCPUs (AMD EPYC), summing to 43 s.", "VASP, SCAN relaxation, 5 runs (spin-polarised): from 3.5 min (4 atoms, 320 k-points, 2 steps) to 10 min (4 atoms, 300 k-points, 6 steps) on 16 vCPUs, summing to 34 min.", "VASP, SCAN single point with band energies (4 atoms, 1,936 k-points, bands at 194 k-points, spin-polarised): 7.7 min on 16 vCPUs (Intel Xeon).", "Together these used 18 vCPU-hours."]}}